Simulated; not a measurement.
{"formula": "Sc5CoCu2", "space_group": "Pbam", "property": "relaxed structure and formation energy", "method": {"name": "r²SCAN", "program": "dft", "known_error": "On magnetic metals in our tests, it missed measured formation enthalpies by 0.08 eV per atom and volumes by 2% on average. Its competing phases and elements may have used any of our builds. Put on one zero, their energies agreed within 0.13 meV per atom in nine of ten, but about one magnetic run in fifty ended in another state."}, "notes": ["A learned potential took the relaxation's first steps, and DFT finished it. No distortion of lower symmetry was looked for, except any that an order of spins or orbitals brings, so the crystal may be unstable against one.", "The hull is built from a list of measured and predicted phases of these elements, in the same method. Most of those were relaxed by a learned potential and then loosely by DFT, which in a few left the potential's cell as it was.", "In our tests the cohesive energies of 22 transition metals missed by 0.4 eV per atom on average, and a compound carries its elements' errors in proportion.", "The states at the Fermi level are averaged over about 0.1 eV.", "A label such as Sc1 counts that element's sites, in the structure's order.", "The formation energy is relative to hcp Sc (ferromagnetic in r²SCAN, unlike the real metal; the moments lower that metal by about 40 meV per Sc atom), ferromagnetic fcc Co (lower in r²SCAN than its usual form) and fcc Cu.", "Our list of phases has no other structure of this formula, so none was compared.", "r²SCAN puts the magnetic metals Cr, Fe and Co too low in energy beside many of their compounds, so one that has been made can seem unstable, most of all where that element is among its competing phases. In our tests, the formation energies of CoSb, Co₂P, Zr₂Co, HfCo₂, FeGe, FeSi and Cr₃Si lay about 0.1 to 0.2 eV per atom above measured ones, but those of Pt's alloys with Cr or Fe (CrPt₃, FePt, FePt₃ and Fe₃Pt) lay about as far below."], "caution": "Some of these results are doubtful; see the notes after them.", "structure": {"cell": {"a": 6.026, "b": 10.748, "c": 4.55}, "sites": [["Sc", "2a", 0, 0, 0], ["Sc", "4g", 0.1448, 0.2902, 0], ["Sc", "4h", 0.1727, 0.6012, 0.5], ["Co", "2c", 0, 0.5, 0], ["Cu", "4h", 0.1105, 0.8623, 0.5]], "relaxed_in": "r²SCAN", "before_relaxation": {"source": "a calculated one from the Alexandria database", "space_group": "Pbam", "cell": {"a": 6.092, "b": 10.781, "c": 4.553}, "sites": [["Sc", "2a", 0, 0, 0], ["Sc", "4g", 0.1439, 0.2897, 0], ["Sc", "4h", 0.1718, 0.5996, 0.5], ["Co", "2c", 0, 0.5, 0], ["Cu", "4h", 0.1066, 0.8594, 0.5]]}}, "values": {"formation_energy_eV_per_atom": -0.175, "energy_above_hull_meV_per_atom": 53, "cohesive_energy_eV_per_atom": 4.26, "band_gap_eV": 0.0, "states_at_fermi_level_per_eV_per_atom": 0.79, "unenhanced_sommerfeld_coefficient_mJ_per_K2_per_mol_of_atoms": 1.86, "density_g_per_cm3": 4.63, "volume_Å3_per_atom": 18.42, "magnetic_order": "ferrimagnetic", "kind_of_order_is_decided_in_this_method": false, "net_moment_μB_per_formula_unit": 0.09, "dimensions_of_bonding": 3, "is_polar": false, "nearest_neighbours_Å": {"Sc–Co": 2.42, "Sc–Cu": 2.67}, "neighbours": {"Sc1": "4 Cu at 2.79 Å, 2 Co at 3.01 Å and 8 Sc (2 at 3.11, 4 at 3.20 and 2 at 3.24 Å)", "Sc2": "1 Co at 2.42 Å, 4 Cu (2 at 2.82 and 2 at 3.20 Å) and 8 Sc at 3.11 to 3.24 Å", "Sc3": "4 Cu (3 at 2.67 to 2.88 and 1 at 3.41 Å), 2 Co at 2.73 Å and 7 Sc at 3.01 to 3.24 Å", "Co": "8 Sc (2 at 2.42, 4 at 2.73 and 2 at 3.01 Å, the nearest two 180° apart) [cube]", "Cu": "10 Sc at 2.67 to 3.41 Å and 1 Cu at 3.24 Å"}, "shortest_distances_of_other_pairs_Å": {"Co–Cu": 3.59}, "lowest_mixture_of_other_formulas": [{"formula": "Sc2Cu", "space_group": "Pnma", "share_of_atoms": 0.75, "formation_energy_eV_per_atom": -0.205, "structure_is_by_analogy": true}, {"formula": "ScCo", "space_group": "Pm-3m", "share_of_atoms": 0.25, "formation_energy_eV_per_atom": -0.295, "structure_is_from": "the Materials Project"}], "energy_above_that_mixture_meV_per_atom": 53}, "notes_on_the_results": {"notes": ["The magnetic order is undecided, since the lowest states are too close to rank with confidence. DFT often gives a metal weak moments that the real one lacks, so this one's may not be real."]}, "run_times": {"relaxation_and_ground_state": ["The learned potential PET-OMat, first guess at the structure, which DFT may not use (16 atoms): 9 s on 4 vCPUs (Intel Xeon).", "r²SCAN single point, 2 runs (16 atoms): 18 s (120 k-points, light settings) and 40 s (36 k-points, spin-polarised) on 4 vCPUs (AMD EPYC).", "r²SCAN single point, 12 runs (spin-polarised): from 15 s (16 atoms, 144 k-points, light settings) to 2.1 min (32 atoms, 144 k-points) on 16 vCPUs, summing to 8.7 min.", "r²SCAN relaxation (16 atoms, 126 k-points, spin-polarised, 6 steps): 53 s on 16 vCPUs (AMD EPYC).", "r²SCAN single point (32 atoms, 60 k-points, spin-polarised, light settings): 2.7 min on 16 vCPUs (AMD EPYC).", "r²SCAN single point with band energies (16 atoms, 288 k-points, bands at 165 k-points, spin-polarised): 64 s on 16 vCPUs (AMD EPYC).", "Together these used 3.6 vCPU-hours."]}}